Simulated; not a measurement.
{"formula": "RhAl", "space_group": "Pm-3m", "property": "relaxed structure and ground state", "method": {"name": "PBE", "program": "dft", "in_general": "The crystal is relaxed with density functional theory in a plane-wave PAW code, using PBE, a GGA functional, with spin. DFT starts from a learned potential's guess (PET-MAD or PET-OMat) where that lies near the starting structure, and from the starting structure too where the guess goes far. A few collinear magnetic orders are tried wherever a moment survives, and the relaxation keeps the starting symmetry unless such an order lowers it. All this is at 0 K, for perfectly ordered crystals, without zero-point energy, spin–orbit coupling, a Hubbard U or long-range dispersion forces."}, "values": {"volume_Å3_per_atom": 13.52, "density_g_per_cm3": 7.98, "formation_energy_eV_per_atom": -1.076, "band_gap_eV": 0.0, "magnetic_order": "none"}, "structure": {"cell": {"a": 3.001}, "sites": [["Rh", "1a", 0, 0, 0], ["Al", "1b", 0.5, 0.5, 0.5]], "relaxed_in": "PBE", "starting_structure": "a calculated one from the Materials Project", "before_relaxation": {"space_group": "Pm-3m", "cell": {"a": 2.977}, "sites": [["Rh", "1a", 0, 0, 0], ["Al", "1b", 0.5, 0.5, 0.5]]}}, "notes_on_the_results": {"notes": ["Relaxed RhAl: space group Pm-3m, 2 atoms in the primitive cell, 13.52 Å³ per atom, 7.98 g/cm³", "Neighbours: Rh has 8 Al at 2.60 Å and 6 Rh at 3.00 Å. Al has 8 Rh at 2.60 Å and 6 Al at 3.00 Å.", "Formation energy: −1.076 eV per atom, from fcc Rh (space group Fm-3m) and fcc Al (space group Fm-3m).", "Magnetism: no moments. No lower state came from starting with parallel spins.", "Band gap (PBE): none, so it is a metal. The density of states at the Fermi level, averaged over about 0.1 eV, is 0.25 per eV per atom."]}, "run_times": {"this_calculation": ["PBE single point, 4 runs (2 atoms): from 4 s (500 k-points, spin-polarised) to 5 s (2,048 k-points, spin-polarised, light settings) on 4 vCPUs (AMD EPYC), summing to 17 s.", "PBE relaxation, 2 runs (2 atoms): 6 s (3,456 k-points, 5 steps) and 9 s (8,788 k-points, 4 steps) on 4 vCPUs (AMD EPYC).", "PBE single point with band energies (2 atoms, 1,458 k-points, bands at 288 k-points): 6 s on 4 vCPUs (AMD EPYC).", "Together these used 2.5 vCPU-minutes."]}}